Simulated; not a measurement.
{"formula": "HgCd3Cl8", "space_group": "R-3m", "property": "refractive index and optical absorption", "method": {"name": "r²SCAN+rVV10 by independent particles, moved to HSE06's gap, without excitons, local fields, phonons or spin–orbit coupling", "program": "dft", "known_error": "In our tests on 54 crystals with direct gaps over 1.2 eV, it missed the refractive index measured below the gap by 3% on average, while Abbe numbers were about a quarter too high, and absorption near the edge was often only half the measured."}, "notes": ["Local fields would lower the index and the absorption most for light polarised perpendicular to its layers. In our tests on four layered semiconductors, that index less the one within the layers was 0.2 to 0.6 too high, so a large birefringence may be half the real one, and a small one many times too small or of the wrong sign. If p, d or f levels of Hg form a band edge, spin–orbit coupling mixes them, which can brighten a weak or forbidden transition, though not one that parity forbids, and can shrink the spread between polarisations.", "The onsets share the error of HSE06's gap. In our tests on 31 oxides and halides of Zn, Cd, Ga, In, Ge, Sn or Sb, HSE06's gap was nearly always narrower than the measured one, by 0.55 eV on average.", "The remaining notes are on the crystal's structure and ground state.", "The gap of a halide in r²SCAN+rVV10 is typically 25 to 35% too narrow, by our tests."], "values": {"refractive_index_at_long_wavelengths": 1.89, "electronic_permittivity": 3.57, "refractive_index_at_589_nm": 1.93, "refractive_index_at_589_nm_by_polarisation": {"across c": 1.94, "along c": 1.9}, "birefringence_at_long_wavelengths": 0.046, "birefringence_at_589_nm": 0.048, "abbe_number": 32, "onset_of_direct_absorption_at_1_per_μm_eV": 4.35, "onset_above_band_gap_eV": 0.58, "onset_of_direct_absorption_at_10_per_μm_eV": 5.24, "direct_absorption_at_589_nm_per_μm": 0, "efficiency_of_an_ideal_solar_cell_0.5_μm_thick_by_direct_absorption_percent": 0.0}, "structure": {"cell": {"a": 7.7, "c": 17.432}, "sites": [["Hg", "3a", 0, 0, 0], ["Cd", "9e", 0.5, 0, 0], ["Cl", "6c", 0, 0, 0.2511], ["Cl", "18h", 0.1641, 0.8359, 0.5838]], "relaxed_in": "r²SCAN+rVV10", "starting_structure": "a calculated one from the Alexandria database"}, "ground_state": {"method": "r²SCAN+rVV10", "program": "dft", "energy_above_hull_meV_per_atom": 8, "magnetic_order": "none"}, "notes_on_the_results": {"notes": ["Every transition is moved up by 0.87 eV, which makes the least direct gap 3.78 eV, as in HSE06. That is also its band gap.", "The transition across r²SCAN+rVV10's least direct gap, at Γ, is forbidden or nearly so: its Kane energy 2|p|²/m is under 0.01 eV. The first transition at that point whose mean Kane energy is 1 eV or more lies 0.54 eV higher.", "Direct absorption that is under 1 per μm, but can still matter in a thick piece, begins at the least direct gap of 3.78 eV.", "Some polarisation reaches 1 per μm at 4.29 eV, and at 4.60 eV all of them do, a spread of 0.30 eV. By axis, it is first reached at 4.60 eV across c and 4.29 eV along c.", "Up to 11 eV, the mean ε₂, smoothed by 0.1 eV, has peaks of 2.8 at 6.3 eV and 5.3 at 9.0 eV."]}, "run_times": {"this_property": ["HSE06 single point with band energies (12 atoms, 50 k-points, bands at 2 k-points): 37 s on 16 vCPUs (Intel Xeon).", "r²SCAN+rVV10 single point with independent-particle optics (12 atoms, 4×4×4 k-mesh, 123 bands, k·p interpolation between the k-points): 92 s on 4 vCPUs (Intel Xeon).", "r²SCAN+rVV10 single point with independent-particle optics (12 atoms, 4×4×4 k-mesh, 1 k-point for the optics, 25 empty bands): 17 s on 4 vCPUs (AMD EPYC).", "Together these used 17 vCPU-minutes."]}}